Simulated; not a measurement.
{"formula": "YbRu4B4", "space_group": "I4_1/acd", "property": "Bader charges", "method": {"name": "r²SCAN, with Bader's analysis of the density", "program": "our DFT code", "known_error": "In our tests on over 100 crystals, our DFT code's and VASP's mean charges of an element differed by 0.01 e in the median, and by about 0.3 e at most, in perchlorates, where our DFT code's match a calculation with all the electrons."}, "notes": ["A Bader charge is not an oxidation state: in a salt it's usually smaller, and in an alloy it also counts how the atoms share the space.", "Our own script averages the atoms' charges, and gives any maximum of the density on a bond between two like atoms of a non-metal or metalloid to those atoms.", "Electrons between the atoms, as in an electride, count as an atom's unless the density has a maximum there.", "The values leave out spin–orbit coupling.", "The remaining notes are on the crystal's structure and ground state.", "r²SCAN binds trivalent Yb too weakly, by about 0.6 eV for each Yb atom beyond its usual error, and divalent YbCl₂ by 0.4, in our tests against measurement. It also puts Yb's filled 4f levels too high, which narrows the gap of a compound of divalent Yb or closes it.", "r²SCAN can give a metal moments that are too large, or that the real one lacks, and can choose the wrong order."], "caution": "The crystal's structure or ground state is in some doubt; see the notes after the results.", "structure": {"origin_choice": 2, "cell": {"a": 7.424, "c": 14.982}, "sites": [["Yb", "8b", 0, 0.25, 0.125], ["Ru", "32g", 0.1149, 0.1001, 0.4369], ["B", "32g", 0.139, 0.0825, 0.2939]], "relaxed_in": "r²SCAN", "starting_structure": "a calculated one from the Materials Project"}, "values": {"mean_charges_e": {"Yb": 1.59, "Ru": -0.16, "B": -0.23}, "mean_basin_volumes_Å3": {"Yb": 13.3, "Ru": 14.6, "B": 7.8}}, "ground_state": {"method": "r²SCAN", "program": "our DFT code", "energy_above_hull_meV_per_atom": 11, "magnetic_order": "antiferromagnetic", "kind_of_order_is_decided_in_this_method": false}, "notes_on_the_results": {"notes": ["The remaining notes are on the crystal's structure and ground state.", "The magnetic order is undecided, since the lowest states are too close to rank with confidence."]}, "run_times": {"this_property": ["Our DFT code, r²SCAN single point with Bader charges (36 atoms, 245 k-points, spin-polarised): 6.6 min on 16 vCPUs (AMD EPYC)."]}}